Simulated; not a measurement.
{"formula": "MgPtSe2", "space_group": "Immm", "property": "band gap", "method": {"name": "HSE06, without phonons or spin–orbit coupling, but for the values that name the coupling", "program": "dft", "known_error": "In our tests on nine compounds of Pd, Pt or Ir without moments, none an oxide, fluoride or chloride, HSE06 missed the measured gap by 0.3 eV on average, either way."}, "notes": ["The change that spin–orbit coupling makes to the gap is from HSE06 made self-consistent with it.", "Coordinates of k are in the reciprocal axes of the conventional cell."], "caution": "The crystal's structure or ground state is in some doubt; see the notes after the results.", "structure": {"cell": {"a": 3.737, "b": 4.222, "c": 11.44}, "sites": [["Mg", "2a", 0, 0, 0], ["Pt", "2c", 0.5, 0.5, 0], ["Se", "4j", 0.5, 0, 0.3541]], "relaxed_in": "r²SCAN+rVV10", "starting_structure": "a calculated one from the Alexandria database"}, "values": {"band_gap_eV": 0.24, "gap_type": "indirect", "valence_top_at": "zone-boundary point k = (0, 0, 1)", "conduction_bottom_at": "zone-boundary point k = (0.5, 0.5, 0.5)", "least_direct_gap_eV": 1.45, "least_direct_gap_at": "zone-boundary point k = (0.5, 0.5, 0.5)", "band_gap_with_spin_orbit_eV": 0.18, "least_direct_gap_with_spin_orbit_eV": 1.34}, "ground_state": {"method": "r²SCAN+rVV10", "program": "dft", "energy_above_hull_meV_per_atom": 168, "band_gap_eV": 0.0, "band_gap_with_spin_orbit_eV": 0.0, "magnetic_order": "none"}, "notes_on_the_results": {"notes": ["The remaining notes are on the crystal's structure and ground state.", "The ground state's bands, in r²SCAN+rVV10, touch or overlap only slightly, and that functional can close a real gap."]}, "run_times": {"this_property": ["HSE06 single point with band energies (4 atoms, 147 k-points, bands at 6 k-points): 11 s on 16 vCPUs (AMD EPYC).", "HSE06 single point (4 atoms, 147 k-points): 15 s on 16 vCPUs (AMD EPYC).", "HSE06+SOC single point with band energies (4 atoms, 147 k-points, bands at 2 k-points): 37 s on 16 vCPUs (AMD EPYC).", "Together these used 17 vCPU-minutes."]}}